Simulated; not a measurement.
{"fragment": "Sc(Me-amd)3", "formula": "ScC12H27N6", "covered_by": "CH3CH(CH2)CH3*, 5 in the cell, or 2.5 a nm²", "abbreviations": {"CH3CH(CH2)CH3": "isobutyl, C4H9", "Me-amd": "N,N'-dimethylacetamidinate, C4H9N2"}, "face": "Al₃Sc(111)", "about": "Part of a network of reactions for the thermal atomic layer deposition of Al3Sc on itself. The slab was cut from the crystal at rev-vdW-DF2's lattice (a = 4.094 Å), and is 7.3 Å thick, with its lowest 50% of atoms held and Al and Sc outermost. In rev-vdW-DF2 it had the lowest surface energy of 9 endings of 5 low-index faces that aren't polar, each in its smallest cell, at chemical potentials midway between those of the film's equilibria with its two neighbouring solids. In rev-vdW-DF2's tests of this slab with Cl, CO and an adatom, a finer k-mesh than the energies' moved an energy of adsorption by up to 0.03 eV (2.3%), a wider cell (where the site was the same) by 0.04 eV (2.8%), and more held layers by 0.11 eV (7.6%), where the percentages are of those energies' mean size.", "method": "Plane-wave PAW DFT in our DFT code. rev-vdW-DF2 made the structures and vibrations, from starts that learned potentials proposed, and r²SCAN+rVV10, optB88-vdW and RPBE are single points on those structures. optB88-vdW is close kin to rev-vdW-DF2, so their agreement shows little. RPBE has no dispersion, so it binds large fragments too weakly, to the slab and to each other. A star marks what is adsorbed. Energies are electronic, with no zero-point energy unless they say so. PET-MAD ran with D3 dispersion. The slab is Al84Sc28, with its lowest 56 atoms held, in a cell of 2.03 nm² by 30 Å, with a dipole correction. Its k-mesh is 2×2 shifted for structures and 2×2 shifted for energies, which are extrapolated from a Gaussian smearing of 0.2 eV. Each energy had a search for lower electronic states. rev-vdW-DF2's also tested for a magnet, and the other methods have spin only where it found one. In a bond or a structure the slab's atoms are marked (s) and the layer's (l), and z is from the slab's highest atom under the layer alone. Atoms count as bonded within 1.22 times the sum of their covalent radii plus 0.1 Å, and hollows of different stacking aren't told apart. Wavenumbers are with the slab held still, so by the reduced mass the stretch of a bond to one of its atoms is too low, by up to about half where that atom is much the lighter. The layer is held still too, so the stretch of a heavy atom's bond to one of its light atoms can be several times too low. The layer's copies are spectators, and whatever the equation names is added to them. Every structure has that same count, which stay whole on the slab but are arranged anew, and its energy is taken against the layer alone, as its own search arranged it, which needn't be the lowest way. What is added can squeeze the spectators into the rest of a small cell, which can cost more than on a wide face at this coverage. Only a metal atom that is added, bare or in a complex, may bond to spectators, and not if one of its ligands is their like. Any other bond to one counts as another species, and so as another step. Whether such a layer would form, or last at a process's temperature, isn't tested here.", "the_layer_alone_in_rev-vdW-DF2": {"copies_by_their_bonds": {"C to 1 Al and 1 Sc; H to 1 Sc": 5}}, "known_errors": ["Against 9 binding energies of H, O and small molecules on Ru, Rh and Ir, derived from measurements, the mean absolute error was 0.33 eV (29% of the mean size) in rev-vdW-DF2, 0.49 (43%) in r²SCAN+rVV10, 0.33 (29%) in optB88-vdW and 0.29 (25%) in RPBE. In rev-vdW-DF2, all of them were too strong. RPBE's error is mostly that of NH₃ and two alkanes, which it binds too weakly or not at all. In rev-vdW-DF2, 7 differences between them of over 0.2 eV (0.61 on average) were 25% off, and 100% had the right sign. So rev-vdW-DF2 missed our pass mark (0.2 eV and 25%, with differences under 50% off and 85% right in sign). Trends between faces are barely tested. No measured case had a halogen, a precursor or a large ligand, or was on Mo or a compound.", "In all 26 whole reactions that were checked against tabulated enthalpies (of metal halides, carbonyls and RuO₄), all four methods put the way from the gaseous precursor to the film too far uphill, by a mean 1.6 to 1.9 eV a molecule (47% to 57% of the mean size). Their spread doesn't show this error, and how it's shared among the steps is unknown.", "That check is of clean faces. Among spectators only two values were checked, water's binding among O on Ru and CO's barrier to burning among O on Rh (with 0.44 of a layer, against the measured 0.5), and the mean absolute error was 0.18 eV (20% of the mean size) in rev-vdW-DF2, 0.33 (37%) in r²SCAN+rVV10, 0.18 (21%) in optB88-vdW and 0.27 (30%) in RPBE. These are too few for a pass.", "A lower arrangement may exist. A fragment that is no step's reactant has seldom had such a start.", "Of 161 random states and tops on covered faces, a search twice as long from another seed found one lower by over 0.1 eV for 29 (18%), by 1.12 eV at most, and only a higher one for 25. It found one for 1 of the 2 that had none.", "In 14 random cases with no spin in the narrower cells, VASP's r²SCAN+rVV10 gave the saddles' heights over their two ends within 0.008 eV of this program's on average (1.0% of their mean size), and 0.04 eV at worst."], "search": "The learned potential PET-MAD relaxed 56 starts, and then 32 changes to the lowest. The starts brought the free molecule down onto the layer or into a hole in it, or took its poses from the clean face, so a lower form may lie behind a barrier. Another learned potential relaxed the lowest again. DFT relaxed 5 of the proposed structures.", "reaction": "Sc(Me-amd)3(g) → Sc(Me-amd)3*", "its_energy_eV": {"covered": {"rev-vdW-DF2": -1.86, "r²SCAN+rVV10": -2.06, "optB88-vdW": -2.28, "RPBE": 2.57, "range": "4.85 eV, 221% of their mean size (0.42 eV without RPBE)", "signs": "differ, but only by RPBE's"}, "clean": {"rev-vdW-DF2": -2.61, "r²SCAN+rVV10": -2.73, "optB88-vdW": -2.78, "RPBE": 0.24}}, "rise_from_the_clean_face_eV": {"rev-vdW-DF2": 0.75, "r²SCAN+rVV10": 0.66, "optB88-vdW": 0.5, "RPBE": 2.33, "range": "1.83 eV, 173% of their mean size (0.25 eV without RPBE)", "signs": "agree"}, "entrance": "PET-MAD pressed the molecule through the layer onto the slab and lifted it off in several ways, and DFT relaxed only the highest point of the lowest one or two, with the height of its centre held and springs that keep its bonds from stretching far, which can raise it. A point whose layer then moved by over 0.8 Å is passed over, so the easiest way in may be lower. It lay 6.6 Å from the slab, and at -0.21 eV against the free molecule in rev-vdW-DF2. So no clear barrier over the gas was seen, but the potential may hide one further in. The layer moved by up to 0.5 Å in that relaxation, so a point further in may lie higher.", "in_rev-vdW-DF2": {"bonded": "Sc to 3 Al and 1 Sc; N to 1 Sc (×2); N to 1 Al", "bonded_on_the_clean_face": "Sc to 3 Al and 1 Sc; N to 1 Sc (×2); N to 1 Al", "bonds_to_the_slab_Å": {"Sc1–Al(s)": [2.96, 3.14, 3.26], "Sc1–Sc(s)": [3.59], "N27–Sc(s)": [2.33], "N36–Sc(s)": [2.29], "N42–Al(s)": [2.06]}, "own_bonds_Å": {"Sc1–N6": 2.24, "C2–N6": 1.45, "Sc1–C7": 2.61, "N6–C7": 1.34, "C7–C8": 1.51, "Sc1–N12": 2.19, "C7–N12": 1.34, "N12–C13": 1.44, "Sc1–N21": 2.18, "C17–N21": 1.44, "Sc1–C22": 2.62, "N21–C22": 1.31, "C22–C23": 1.5, "Sc1–N27": 2.35, "C22–N27": 1.37, "N27–C28": 1.47, "C32–N36": 1.46, "N36–C37": 1.32, "C37–C38": 1.51, "Sc1–N42": 2.42, "C37–N42": 1.38, "N42–C43": 1.47}, "bader_charge_e": -0.5, "bader_charges_e": {"Sc1": 1.8, "C2": 0.37, "N6": -1.19, "C7": 0.98, "C8": 0.0, "N12": -1.2, "C13": 0.36, "C17": 0.35, "N21": -1.23, "C22": 0.97, "C23": 0.0, "N27": -1.23, "C28": 0.31, "C32": 0.3, "N36": -1.22, "C37": 0.97, "C38": 0.01, "N42": -1.37, "C43": 0.3}, "work_function_eV": {"the_layer_alone": 3.83, "with_it": 2.91}, "to_the_nearest_spectators_Å": ["H44–H(l) 2.10", "H30–H(l) 2.10", "H20–H(l) 2.14"], "structure_Å": "Sc1 0.00 0.00 2.35; C2 0.98 0.87 5.59; H3 1.55 0.02 6.01; H4 0.47 1.37 6.44; H5 1.71 1.58 5.19; N6 0.06 0.48 4.54; C7 -0.95 -0.35 4.76; C8 -1.34 -0.88 6.12; H9 -0.74 -0.44 6.93; H10 -1.21 -1.98 6.15; H11 -2.40 -0.68 6.32; N12 -1.61 -0.72 3.65; C13 -2.69 -1.66 3.73; H14 -2.38 -2.64 4.14; H15 -3.52 -1.30 4.36; H16 -3.09 -1.84 2.72; C17 3.28 0.12 3.17; H18 3.42 -0.10 4.24; H19 4.19 -0.20 2.62; H20 3.19 1.21 3.04; N21 2.10 -0.51 2.62; C22 1.86 -1.79 2.81; C23 2.71 -2.68 3.68; H24 3.75 -2.34 3.70; H25 2.68 -3.72 3.32; H26 2.33 -2.67 4.72; N27 0.71 -2.24 2.22; C28 0.08 -3.38 2.88; H29 -0.08 -3.20 3.96; H30 -0.89 -3.56 2.42; H31 0.67 -4.31 2.77; C32 2.21 3.87 2.78; H33 1.99 4.95 2.85; H34 2.37 3.47 3.80; H35 3.15 3.76 2.22; N36 1.16 3.14 2.06; C37 0.00 3.01 2.67; C38 -0.35 3.75 3.94; H39 -0.55 3.05 4.76; H40 -1.26 4.33 3.77; H41 0.44 4.44 4.24; N42 -0.96 2.20 2.10; C43 -2.26 2.19 2.79; H44 -2.85 1.37 2.38; H45 -2.82 3.14 2.64; H46 -2.15 2.00 3.87; Sc(s) 0.61 -2.57 -0.08; Al(s) 1.19 0.23 -0.35; Al(s) -1.64 -0.74 -0.23; Al(s) -1.09 2.04 0.06; Sc(s) 1.68 3.01 -0.16; H(l) -4.31 0.03 1.70; H(l) -2.92 -4.12 2.43; H(l) 4.83 2.39 2.34"}, "run_times": ["a search for a fragment's layers with the learned potential PET-MAD (268 atoms): 8,080 s on 16 vCPUs (Intel Xeon).", "anneals by molecular dynamics, and relaxations with a learned potential, and not DFT (177 atoms): 40 s on one shared H100.", "relaxations with a learned potential, and not DFT, 2 runs (177 to 223 atoms): 1 to 3 s each on one shared H100.", "rev-vdW-DF2 relaxation of a slab in our DFT code, 9 runs (177 to 223 atoms): 186 to 2,024 s each on 16 vCPUs (AMD EPYC, Intel Xeon).", "rev-vdW-DF2 single point on a slab in our DFT code, with a search for lower electronic states, 7 runs (177 to 223 atoms): 55 to 1,019 s each on 16 vCPUs (AMD EPYC, Intel Xeon).", "a search for a fragment's poses with the learned potential PET-MAD (158 atoms): 4,463 s on 16 vCPUs (AMD EPYC).", "a search for a fragment's poses among spectators with the learned potential PET-MAD (223 atoms): 4,451 s on 16 vCPUs (Intel Xeon).", "r²SCAN+rVV10 single point on a slab in our DFT code, with a search for lower electronic states, 4 runs (177 to 223 atoms): 187 to 535 s each on 16 vCPUs (AMD EPYC, Intel Xeon).", "optB88-vdW single point on a slab in our DFT code, with a search for lower electronic states, 4 runs (177 to 223 atoms): 42 to 110 s each on 16 vCPUs (AMD EPYC, Intel Xeon).", "RPBE single point on a slab in our DFT code, with a search for lower electronic states, 4 runs (177 to 223 atoms): 44 to 102 s each on 16 vCPUs (AMD EPYC, Intel Xeon).", "rev-vdW-DF2 force constants of an adsorbate by finite differences in our DFT code, 8 runs (223 atoms): 916 to 1,691 s each on 16 vCPUs (AMD EPYC).", "rev-vdW-DF2 relaxation with a molecule's height held in our DFT code, with the learned potential PET-MAD choosing the steps, 2 runs (223 atoms): 397 to 526 s each on 16 vCPUs (AMD EPYC)."]}